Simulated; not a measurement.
{"formula": "Nb2O2(SO4)3", "space_group": "Pna2_1", "property": "orbital make-up of the electronic states", "method": {"name": "r²SCAN, with Löwdin's projections of the states", "program": "our DFT code", "known_error": "In our tests on 61 crystals, our DFT code and VASP agreed within 0.05 eV on a centre and 1 point on a share nine times in ten, but another choice of orbitals often changes a share by 10 to 60% of itself, and typically moves a centre by 0.1 eV, or by 0.3 for an early metal's d and 0.7 for a metal's p."}, "notes": ["Our DFT code projects the states on free atoms' orbitals, made orthogonal by Löwdin's method, and our own script averages over energy, so counts and shares are approximate.", "A shell's centre is the mean energy of the middle 80% of its filled states, over all its element's atoms, and its marks are the means around their 10% and 90% points. Its count includes its share of the bonds, so a formally empty shell has one too.", "What a shell has below the lowest energy that is counted, as in the 2s bands of N, O and F, is left out, so its count can be short.", "Energies are from the valence-band top, and states are counted down to −12 eV. A shell may have gaps between its marks, so its centre is a mean and needn't be a level. Weight in a distant band can pull a mark far out, and the centre too.", "The shares of the highest filled and the lowest empty state are means over any states that are degenerate with them. Those within 0.3 eV can differ, since a flatter band nearby can outweigh that state.", "The rest of the states lies in shells that aren't named, such as most elements' outer s, or in no orbital, as between the atoms. Most metals' empty p shells aren't projected on, so their neighbours' counts and shares take in part of that weight.", "The remaining notes are on the crystal's structure and ground state.", "In a wide-gap oxide of Ti, V, Nb, Ta, Mo or W, the gap in r²SCAN is typically 0 to 15% below the measured edge of absorption, by our tests."], "structure": {"cell": {"a": 9.964, "b": 11.889, "c": 8.686}, "sites": [["Nb", "4a", 0.0646, 0.1242, 0], ["Nb", "4a", 0.1193, 0.6205, 0.0459], ["S", "4a", 0.0542, 0.1392, 0.4323], ["S", "4a", 0.1675, 0.496, 0.6546], ["S", "4a", 0.2413, 0.3562, 0.1101], ["O", "4a", 0.0074, 0.0389, 0.5185], ["O", "4a", 0.0386, 0.7667, 0.9661], ["O", "4a", 0.0533, 0.4615, 0.5463], ["O", "4a", 0.0581, 0.1161, 0.2694], ["O", "4a", 0.0691, 0.1312, 0.8069], ["O", "4a", 0.1141, 0.5739, 0.7689], ["O", "4a", 0.1234, 0.6497, 0.2348], ["O", "4a", 0.1282, 0.8218, 0.5386], ["O", "4a", 0.137, 0.281, 0.0421], ["O", "4a", 0.1869, 0.1733, 0.4917], ["O", "4a", 0.2121, 0.4693, 0.0445], ["O", "4a", 0.2368, 0.3996, 0.7109], ["O", "4a", 0.2425, 0.3546, 0.2736], ["O", "4a", 0.2459, 0.0627, 0.0427]], "relaxed_in": "r²SCAN", "starting_structure": "a measured one from the Crystallography Open Database"}, "values": {"filled_shells": {"Nb 4d": {"electrons_per_atom": 2.6, "centre_eV": -3.53, "lower_mark_eV": -8.3, "upper_mark_eV": -1.4}, "S 3p": {"electrons_per_atom": 1.2, "centre_eV": -6.33, "lower_mark_eV": -7.9, "upper_mark_eV": -2.8}, "O 2p": {"electrons_per_atom": 4.8, "centre_eV": -2.84, "lower_mark_eV": -7.2, "upper_mark_eV": -0.4}}, "shares_within_0.3_eV_of_the_valence_band_top_percent": {"O 2p": 97, "Nb 4d": 1, "the rest": 1}, "shares_within_0.3_eV_of_the_conduction_band_bottom_percent": {"Nb 4d": 75, "O 2p": 16, "S 3p": 3, "the rest": 5}, "shares_of_the_highest_filled_state_percent": {"O 2p": 98, "the rest": 1}, "shares_of_the_lowest_empty_state_percent": {"Nb 4d": 76, "O 2p": 15, "S 3p": 4, "the rest": 5}}, "ground_state": {"method": "r²SCAN", "program": "our DFT code", "energy_above_hull_meV_per_atom": 0, "magnetic_order": "none"}, "run_times": {"this_property": ["Our DFT code, r²SCAN single point with density of states (76 atoms, 3×3×3 k-mesh, 210-point k-mesh for the density of states): 8.4 min on 16 vCPUs (AMD EPYC)."]}}